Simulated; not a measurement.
{"formula": "NaAg(CN)2", "space_group": "C2/c", "property": "band gap", "method": {"name": "HSE06, without phonons or spin–orbit coupling, but for the values that name the coupling", "program": "dft", "known_error": "In our tests on 80 compounds of Cu or Ag, HSE06 missed the measured gap by 0.35 eV on average, and was usually too narrow."}, "notes": ["HSE06's band edges were sought on its k-mesh, at points where the ground state's bands lie at or near their edges, and where its own levels pointed to a narrower gap. So a place that symmetry doesn't fix is usually taken from those bands, and is only rough.", "Coordinates of k are in the reciprocal axes of the conventional cell."], "caution": "The crystal's structure or ground state is in some doubt; see the notes after the results.", "values": {"band_gap_eV": 3.71, "gap_type": "indirect", "valence_top_at": "near k = (0, 0.66, 0)", "conduction_bottom_at": "zone-boundary point k = (0.5, 0.5, 0.5)", "least_direct_gap_eV": 3.89, "least_direct_gap_at": "zone-boundary point k = (0.5, 0.5, 0.5)", "band_gap_with_spin_orbit_eV": 3.69}, "structure": {"cell": {"a": 6.307, "b": 3.614, "c": 18.073, "beta": 86.91}, "sites": [["Na", "4e", 0, 0.642, 0.25], ["Ag", "4c", 0.25, 0.25, 0], ["C", "8f", 0.2031, 0.1758, 0.1113], ["N", "8f", 0.1781, 0.1378, 0.175]], "relaxed_in": "r²SCAN", "starting_structure": "a measured one from the Crystallography Open Database"}, "ground_state": {"method": "r²SCAN", "program": "dft", "energy_above_hull_meV_per_atom": 230, "band_gap_eV": 2.83, "magnetic_order": "none"}, "notes_on_the_results": {"notes": ["The gap with spin–orbit coupling is HSE06's, less the 0.02 eV that the coupling takes from the gap in r²SCAN on this structure.", "The remaining notes are on the crystal's structure and ground state.", "The crystal's relaxation moved far from the starting structure."]}, "run_times": {"this_property": ["HSE06 single point with band energies (12 atoms, 60 k-points, bands at 3 k-points): 17 s on 16 vCPUs (AMD EPYC).", "r²SCAN+SOC single point with band energies (12 atoms, 60 k-points, with a search for the band edges over many further k-points): 12 s on 16 vCPUs (AMD EPYC).", "Together these used 7.7 vCPU-minutes.", "Of these, the runs added for a study of the band edges with spin–orbit coupling (methods run: r²SCAN+SOC) used 3.2 vCPU-minutes.", "A calculation may also rest on runs that weren't added for it."]}}